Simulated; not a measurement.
{"material": "ZnO with Sc on 12.5% of the cation sites and compensating vacancies on 6.25% of the cation sites, stress-free", "wanted": "its permittivity, stiffness and piezoelectric constants", "series": ["ZnO with 6 X on cation sites and 3 cation vacancies, in a cell of 48 formula units, stress-free: the element X changes", "ZnO with 2n Sc on cation sites and n cation vacancies, in a cell of 48 formula units, stress-free: the number n changes"], "method": "Plane-wave PAW DFT in our DFT code, at 0 K, in a neutral periodic cell of 48 formula units, Zn39Sc6O48, with a smooth cutoff centred at 570 eV (510 in HSE06). Structures were searched with the learned potential PET-MAD, and relaxed on the forces of r²SCAN+rVV10. The cations are in one fixed quasi-random arrangement. Vacancies and guest anions are on the lowest sites that a search of the stress-free phase found. The cell's a and c are relaxed, and it keeps its hexagonal shape. Values in r²SCAN, PBEsol, LDA and HSE06 are each relaxed again in that functional, on its own lattice. Gaps are between the last filled and the first empty level on four k-points that include Γ, after a search for lower electronic states. Optical permittivities and Born charges are by perturbation theory, on k-points that our DFT code refines. The ions' harmonic response, the stiffness and the Berry phases are by finite differences on a shifted 2×2×2 k-mesh, and in HSE06 on those four points.", "definitions": "Permittivities are relative and at fixed strain, stiffnesses are at fixed field, and piezoelectric constants are the proper ones. All are those of one domain, with no part from moving walls, hopping defects or a change of phase. Axis 3 is c, from a cation to the anion that it bonds along c, and the tensors are averaged about it. d33f = e33/C33 and e31f = e31 − e33·C13/C33 are a clamped film's, kt² = e33²/(e33² + ε₀·ε33·C33), and the sound speed is the longitudinal one at open circuit. The effective polar frequency is that at which one vibration with all the Born charges' strength would give the ions' part of the permittivity. The shifts are means along axis 3, for a field or a strain along it, and linearity is tested only there. Coordinations are Hoppe's effective ones.", "known_errors": ["Mean errors of r²SCAN+rVV10 against measurements at room temperature, with marks that were set beforehand: undoped wurtzites' stiffness, 5% on 15 values (mark 10%); undoped wurtzites' piezoelectric constants, 17% on 6 values (mark 20%); undoped wurtzites' static permittivity, 8% on 5 values (mark 15%); d33 in wurtzite alloys other than AlScN, 57% on 4 values (mark 30%), which misses; their gain in d33, 37% on 6 changes with doping (mark 50%); wurtzites' optical permittivity, 12% on 11 values (mark 10%) and 37% on 5 changes with doping (mark 50%), which misses.", "For ZnO and its alloys alone, the sizes were off by these amounts: static permittivity +12 to +18% (2 values); constants e +9 to +43% (3 values); constants d +71 to +122% (2 values); stiffness −19 to +14% (5 values); optical permittivity +13 to +20% (7 values).", "Most alloys' measured values are films' or resonators', and laboratories differ by up to about half, so that error may not all be the method's. Strained films, GaN's piezoelectric constants and hosts other than AlN, GaN and ZnO weren't checked against measurements.", "Against denser k-meshes, in three alloys, the semilocal permittivities, stiffnesses and e33 moved by 0.2% at most, and the shears' e by under 2%.", "In 8 polar cells VASP, along our DFT code's patterns of shifts, differed on average by 12.6% in the ions' part of ε33, 1.2% in e33 and 0.3% in C33.", "In 12 nitride alloys, the standard deviation between two or three quasi-random arrangements was 0 to 8% in e33, 1 to 12% in d33f and 0 to 5% in ε33."], "phases": {"wurtzite": {"static_permittivity_33": {"r²SCAN+rVV10": 11.33, "r²SCAN": 11.23, "PBEsol": 12.0, "LDA": 11.45, "HSE06": 10.63}, "static_permittivity_11": {"r²SCAN+rVV10": 8.63, "r²SCAN": 8.7, "PBEsol": 9.43, "LDA": 8.98, "HSE06": 8.22}, "optical_permittivity_33": {"r²SCAN+rVV10": 4.1, "r²SCAN": 4.06, "PBEsol": 4.61, "LDA": 4.53, "HSE06": 3.64}, "optical_permittivity_11": {"r²SCAN+rVV10": 4.05, "r²SCAN": 4.0, "PBEsol": 4.53, "LDA": 4.45, "HSE06": 3.59}, "e33_C_per_m2": {"r²SCAN+rVV10": 1.68, "r²SCAN": 1.57, "PBEsol": 1.52, "LDA": 1.59, "HSE06": 1.45}, "e31_C_per_m2": {"r²SCAN+rVV10": -0.46, "r²SCAN": -0.43, "PBEsol": -0.43, "LDA": -0.47, "HSE06": -0.37}, "e15_C_per_m2": {"r²SCAN+rVV10": -0.36, "r²SCAN": -0.34, "PBEsol": -0.34, "LDA": -0.37, "HSE06": -0.3}, "d33_pm_per_V": {"r²SCAN+rVV10": 24.2, "r²SCAN": 20.6, "PBEsol": 19.9, "LDA": 20.4, "HSE06": 17.0}, "d31_pm_per_V": {"r²SCAN+rVV10": -9.5, "r²SCAN": -8.1, "PBEsol": -7.9, "LDA": -8.2, "HSE06": -6.5}, "d15_pm_per_V": {"r²SCAN+rVV10": -10.6, "r²SCAN": -9.6, "PBEsol": -10.3, "LDA": -10.7, "HSE06": -7.6}, "d33f_pm_per_V": {"r²SCAN+rVV10": 11.79, "r²SCAN": 10.64, "PBEsol": 10.39, "LDA": 10.17, "HSE06": 9.59}, "e31f_C_per_m2": {"r²SCAN+rVV10": -1.56, "r²SCAN": -1.39, "PBEsol": -1.34, "LDA": -1.46, "HSE06": -1.2}, "thickness_coupling_kt2_percent": {"r²SCAN+rVV10": 16.5, "r²SCAN": 14.4, "PBEsol": 12.9, "LDA": 13.8, "HSE06": 12.9}, "C33_GPa": {"r²SCAN+rVV10": 142, "r²SCAN": 147, "PBEsol": 146, "LDA": 157, "HSE06": 151}, "C11_GPa": {"r²SCAN+rVV10": 174, "r²SCAN": 175, "PBEsol": 169, "LDA": 181, "HSE06": 180}, "C12_GPa": {"r²SCAN+rVV10": 113, "r²SCAN": 109, "PBEsol": 105, "LDA": 115, "HSE06": 104}, "C13_GPa": {"r²SCAN+rVV10": 93, "r²SCAN": 91, "PBEsol": 88, "LDA": 97, "HSE06": 87}, "C44_GPa": {"r²SCAN+rVV10": 34, "r²SCAN": 36, "PBEsol": 34, "LDA": 34, "HSE06": 40}, "sound_speed_along_c_km_per_s": {"r²SCAN+rVV10": 5.7, "r²SCAN": 5.76, "PBEsol": 5.67, "LDA": 5.79, "HSE06": 5.82}, "gap_eV": {"r²SCAN+rVV10": 1.65, "r²SCAN": 1.67, "PBEsol": 1.15, "LDA": 1.24, "HSE06": 2.85}, "lattice_constants_A": {"r²SCAN+rVV10": [3.276, 5.091], "r²SCAN": [3.286, 5.118], "PBEsol": [3.277, 5.121], "LDA": [3.236, 5.058], "HSE06": [3.298, 5.139]}, "what_explains_them_in_r²SCAN+rVV10": {"c_over_a": 1.554, "mean_u": 0.4047, "least_and_most_buckling_of_a_column_A": [-0.07, 0.58], "volume_per_cation_site_A3": 23.66, "density_g_per_cm3": 5.245, "by_element": {"Zn": {"coordination": 4.0, "bond_A": 1.967, "bader_charge_e": 1.29, "born_charge_11_33_e": [2.07, 2.1], "shift_against_O_pm_per_MV_per_cm": 0.42, "shift_against_O_pm_per_percent_of_strain": 1.44}, "Sc": {"coordination": 4.1, "bond_A": 2.002, "bader_charge_e": 2.04, "born_charge_11_33_e": [3.25, 3.59], "shift_against_O_pm_per_MV_per_cm": 0.62, "shift_against_O_pm_per_percent_of_strain": 1.89}, "O": {"coordination": 3.7, "bond_A": 1.971, "bader_charge_e": -1.3, "born_charge_11_33_e": [-2.09, -2.16]}}, "largest_shear_stress_that_the_held_shape_leaves_GPa": 0.3, "vacancies'_and_guest_anions'_sites": [{"what": "cation vacancy", "bonded_sites": ["O", "O", "O", "O"], "nearest_dopant_A": 3.2, "nearest_vacancy_A": 3.2}, {"what": "cation vacancy", "bonded_sites": ["O", "O", "O", "O"], "nearest_dopant_A": 3.2, "nearest_vacancy_A": 3.3}, {"what": "cation vacancy", "bonded_sites": ["O", "O", "O", "O"], "nearest_dopant_A": 3.2, "nearest_vacancy_A": 3.2}], "effective_polar_frequency_11_33_per_cm": [406, 335], "ions'_part_of_the_permittivity_33": {"linear": 7.23, "between fields of ±1 MV/cm": 7.23}, "with_the_ions_clamped": {"e33_C_per_m2": -0.53, "C33_GPa": 283}, "ions'_part_of_e33_C_per_m2": {"linear": 2.21, "between strains of ±0.5%": 2.21}}}}, "changes": {"from": "ZnO, stress-free", "the wurtzite phase's static permittivity along c": {"r²SCAN+rVV10": 1.81, "r²SCAN": 1.58, "PBEsol": 1.14, "LDA": 1.34, "HSE06": 1.59, "methods_agree_on_the_sign": "yes"}, "the wurtzite phase's e33, in C/m²": {"r²SCAN+rVV10": 0.35, "r²SCAN": 0.31, "PBEsol": 0.27, "LDA": 0.27, "HSE06": 0.29, "methods_agree_on_the_sign": "yes"}, "the wurtzite phase's d33 with its plane clamped, in pm/V": {"r²SCAN+rVV10": 5.84, "r²SCAN": 4.93, "PBEsol": 4.64, "LDA": 4.66, "HSE06": 4.29, "methods_agree_on_the_sign": "yes"}, "the wurtzite phase's thickness coupling kt², in %": {"r²SCAN+rVV10": 7.9, "r²SCAN": 6.6, "PBEsol": 6.0, "LDA": 6.3, "HSE06": 5.8, "methods_agree_on_the_sign": "yes"}, "the wurtzite phase's C33, in GPa": {"r²SCAN+rVV10": -81, "r²SCAN": -74, "PBEsol": -71, "LDA": -82, "HSE06": -68, "methods_agree_on_the_sign": "yes"}}, "r²SCAN+rVV10_structure_of_the_wurtzite_phase": {"cell_A": [[9.829, 0.0, 0.0], [0.0, 11.35, 0.0], [0.0, 0.0, 10.181]], "fractional_positions": {"Zn": "0.0013 0.9982 0.0054; 0.1663 0.2498 0.0034; 0.0008 0.1616 0.2590; 0.1582 0.4149 0.2399; 0.9967 0.0001 0.5062; 0.1666 0.2609 0.5052; 0.0019 0.1679 0.7534; 0.1653 0.4149 0.7655; 0.9982 0.5009 0.9999; 0.1724 0.7438 0.0131; 0.0020 0.6648 0.2525; 0.1638 0.9102 0.2471; 0.0014 0.4975 0.5064; 0.1599 0.7480 0.4941; 0.9949 0.6655 0.7542; 0.1626 0.9194 0.7623; 0.3320 0.0032 0.0149; 0.5010 0.2574 0.0101; 0.3343 0.1784 0.2474; 0.5090 0.2503 0.4885; 0.3336 0.1662 0.7593; 0.3432 0.5008 0.0250; 0.4889 0.7517 0.0021; 0.4984 0.9177 0.2487; 0.5071 0.7537 0.5036; 0.5025 0.9237 0.7589; 0.6666 0.9991 0.0056; 0.8344 0.2443 0.9989; 0.6649 0.1597 0.2498; 0.6741 0.9988 0.5033; 0.8357 0.2487 0.5071; 0.6700 0.1632 0.7567; 0.8354 0.4168 0.7532; 0.6584 0.4954 0.9861; 0.8358 0.7506 0.0016; 0.8366 0.9138 0.2548; 0.8300 0.7445 0.5038; 0.6703 0.6704 0.7598; 0.8351 0.9165 0.7546", "Sc": "0.3302 0.0039 0.4941; 0.5016 0.4147 0.7102; 0.3521 0.5083 0.4112; 0.3286 0.6686 0.7289; 0.8214 0.4104 0.2527; 0.6562 0.6674 0.2415", "O": "0.9990 0.9992 0.1989; 0.1606 0.2473 0.1979; 0.0064 0.1655 0.4529; 0.1715 0.4222 0.4411; 0.0005 0.0015 0.6996; 0.1691 0.2508 0.6995; 0.0026 0.1637 0.9468; 0.1689 0.4183 0.9595; 0.9903 0.4983 0.1961; 0.1564 0.7507 0.1993; 0.9970 0.6631 0.4482; 0.1628 0.9157 0.4476; 0.0028 0.4989 0.7007; 0.1548 0.7570 0.6966; 0.0009 0.6667 0.9471; 0.1703 0.9152 0.9534; 0.3288 0.0038 0.2125; 0.5045 0.2386 0.1973; 0.3318 0.1729 0.4472; 0.4885 0.4153 0.5032; 0.3306 0.9988 0.6921; 0.5021 0.2354 0.6941; 0.3330 0.1661 0.9508; 0.4910 0.4140 0.9308; 0.3288 0.4957 0.2153; 0.4979 0.7593 0.1909; 0.3350 0.6687 0.5008; 0.5015 0.9218 0.4487; 0.3243 0.4991 0.7095; 0.5063 0.7577 0.7026; 0.3314 0.6638 0.9340; 0.4958 0.9213 0.9500; 0.6701 0.9938 0.1990; 0.8347 0.2408 0.1952; 0.6727 0.1633 0.4460; 0.8523 0.4057 0.4411; 0.6692 0.9984 0.6969; 0.8341 0.2494 0.7005; 0.6655 0.1649 0.9489; 0.8352 0.4116 0.9516; 0.6720 0.5034 0.1811; 0.8340 0.7492 0.1964; 0.6642 0.6829 0.4332; 0.8369 0.9142 0.4492; 0.6708 0.5043 0.7304; 0.8331 0.7516 0.6976; 0.6636 0.6715 0.9564; 0.8341 0.9173 0.9480"}}, "run_times": ["one phase's search with PET-MAD, and its r²SCAN+rVV10 relaxations in our DFT code, 2 runs (93 atoms): 951 to 1,938 s each on 8 vCPUs (AMD EPYC, Intel Xeon).", "r²SCAN+rVV10 relaxations and responses to fields and strains, for 1 phase, in our DFT code (93 atoms): 3,345 s on 16 vCPUs (AMD EPYC).", "the phases relaxed again in r²SCAN, in our DFT code, with steps from PET-MAD (93 atoms): 61 s on 8 vCPUs (Intel Xeon).", "r²SCAN relaxations and responses to fields and strains, for 1 phase, in our DFT code (93 atoms): 7,777 s on 16 vCPUs (Intel Xeon).", "the phases relaxed again in PBEsol, in our DFT code, with steps from PET-MAD (93 atoms): 67 s on 8 vCPUs (AMD EPYC).", "PBEsol relaxations and responses to fields and strains, for 1 phase, in our DFT code (93 atoms): 7,732 s on 16 vCPUs (Intel Xeon).", "the phases relaxed again in LDA, in our DFT code, with steps from PET-MAD (93 atoms): 61 s on 8 vCPUs (Intel Xeon).", "LDA relaxations and responses to fields and strains, for 1 phase, in our DFT code (93 atoms): 3,491 s on 16 vCPUs (AMD EPYC 9755).", "HSE06 relaxations and responses to fields and strains, for 1 phase, in our DFT code (93 atoms): 244 s on one H100."]}